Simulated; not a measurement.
{"formula": "La6AsS5", "space_group": "C2/m", "property": "plasma frequency and Fermi velocity", "method": {"name": "r²SCAN+rVV10", "program": "The DFT code and BoltzTraP2 26.3.1", "known_error": "In our tests on 28 metals, its plasma frequencies missed the measured ones by 13% in the median and were mostly too high, most of all in the magnets Fe and FeSn, at 1.7 and 2.6 times the measured."}, "notes": ["BoltzTraP2 interpolated the bands from 12014 irreducible k-points. The sums over the Fermi surface are at 300 K, without spin–orbit coupling. The plasma frequency is Drude's, unscreened. All electrons are taken to have one mean free path λ, which isn't calculated. Correlations that make electrons heavier are left out."], "structure": {"cell": {"a": 7.251, "b": 12.559, "c": 7.252, "beta": 109.5}, "sites": [["La", "4i", 0.252, 0, 0.7479], ["La", "8j", 0.2478, 0.332, 0.7473], ["As", "2a", 0, 0, 0], ["S", "2d", 0, 0.5, 0.5], ["S", "4g", 0, 0.333, 0], ["S", "4h", 0, 0.165, 0.5]], "relaxed_in": "r²SCAN+rVV10", "starting_structure": "a calculated one from the Alexandria database"}, "values": {"plasma_frequency_eV": 4.76, "rms_fermi_velocity_1e5_m_per_s": 6.76, "resistivity_times_mean_free_path_1e-16_ohm_m2": 15.2, "lowest_plasma_frequency_eV": 4.67, "highest_plasma_frequency_eV": 4.84, "resistivity_times_mean_free_path_along_best_axis_1e-16_ohm_m2": 14.8, "resistivity_times_mean_free_path_along_worst_axis_1e-16_ohm_m2": 15.7}, "ground_state": {"method": "r²SCAN+rVV10", "program": "dft", "energy_above_hull_meV_per_atom": 1, "magnetic_order": "none"}, "notes_on_the_results": {"notes": ["The plasma frequency is 4.84 eV at 15° from the normal to the bc plane, 4.77 along b and 4.67 at 15° from c, with a root mean square of 4.76. On their own k-mesh, these sums have 0.49 states per eV and atom at the Fermi level.", "The resistivity times λ is 14.8 × 10⁻¹⁶ Ω m² at 19° from the normal to the bc plane, 15.2 along b and 15.7 at 19° from c, with a harmonic mean of 15.2."]}, "run_times": {"this_property": ["r²SCAN+rVV10 single point with band energies, 20 runs (12 atoms, 160 k-points): from 19 s (bands at 88 k-points) to 2.6 min (bands at 1,502 k-points) on 16 vCPUs, summing to 20 min.", "BoltzTraP2, band interpolation and Boltzmann transport, 4 runs (12 atoms, 6 bands): from 4 s (88 irreducible k-points) to 13 s (1,550 irreducible k-points) on 4 vCPUs (Intel Xeon), summing to 28 s.", "BoltzTraP2, band interpolation and Boltzmann transport, 2 runs (12 atoms, 6 bands): 56 s (4,319 irreducible k-points) and 8.1 min (12,014 irreducible k-points) on 32 vCPUs.", "Together these used 10 vCPU-hours."]}}